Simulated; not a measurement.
{"formula": "CsNiNp2S4", "space_group": "Cmcm", "property": "magnetic ground state among collinear orders", "method": {"name": "r²SCAN", "program": "dft", "known_error": "On compounds of Ce, Yb and the actinides in our tests, it told rightly whether a magnet has a net moment or is an antiferromagnet in 29 of 41, and gave moments to 30 of 43 that have no magnetic order."}, "notes": ["The moments are spins alone, and a site's is that within a sphere whose radius is about 0.4 of its atom's shortest bond.", "A label such as S1 counts that element's sites, in the structure's order.", "The values with spin–orbit coupling rest on a further run, with no atom moved and the spins started along c. All the others leave it out. A small change in an actinide's spin doesn't show that the coupling matters little.", "The polarisation is averaged over about 0.1 eV.", "A partly filled 5f shell has several states in r²SCAN, and a calculation can end in one that is up to 0.1 eV per atom above the lowest, with another gap and another ranking of the magnetic orders. In our tests, r²SCAN's volumes for metals with moments on uranium, plutonium or americium ran from 6% too small to 15% too large.", "The moments on neptunium are the spins alone, without the orbital moment, which opposes the spin and is usually as large or larger. The real moments on neptunium, and their order, may be quite different, and in many such metals they vanish.", "Without a U, r²SCAN can turn an insulating sulfide or selenide with moments into a metal, as r²SCAN did GaV₄S₈ in our tests, though most such metals had no gap in HSE06 either.", "r²SCAN can give a metal moments that are too large, or that the real one lacks, and can choose the wrong order."], "caution": "Some of these results are doubtful; see the notes after them.", "values": {"magnetic_order": "ferrimagnetic", "kind_of_order_is_decided_in_this_method": true, "net_moment_μB_per_formula_unit": 7.0, "magnetisation_T": 0.41, "site_moments_μB": {"Ni": -0.69, "Np": 3.53, "S1": -0.04, "S2": -0.1, "S3": -0.06}, "spin_polarisation_at_fermi_level_percent": 100, "whole_band_gap_of_the_insulating_spin_eV": 1.04, "with_spin_orbit": {"sizes_of_spin_moments_μB": {"Ni": 0.64, "Np": 3.37}, "net_spin_moment_μB_per_formula_unit": 6.75}, "without_it_on_the_same_k_points": {"sizes_of_spin_moments_μB": {"Ni": 0.69, "Np": 3.53}, "net_spin_moment_μB_per_formula_unit": 7.0}, "list_of_orders": [{"order": "the ground state's order (spins opposed in all of the Ni–Np pairs at 3.37 Å, none of the Np–Np pairs at 4.17 Å, none at 4.19 Å, all of the Ni–Np pairs at 5.09 Å, none of the Np–Np pairs at 5.29 Å and none at 5.82 Å)", "energy_meV_per_magnetic_atom": 0}, {"order": "spins opposed in all of the Ni–Np pairs at 3.37 Å, none of the Np–Np pairs at 4.17 Å, all at 4.19 Å, all of the Ni–Np pairs at 5.09 Å, none of the Np–Np pairs at 5.29 Å and all at 5.82 Å", "energy_meV_per_magnetic_atom": 6.6}, {"order": "spins opposed in all of the Ni–Np pairs at 3.37 Å, all of the Np–Np pairs at 4.17 Å, none at 4.19 Å, none of the Ni–Np pairs at 5.09 Å, none of the Np–Np pairs at 5.29 Å and none at 5.82 Å", "energy_meV_per_magnetic_atom": 18.1}]}, "structure": {"cell": {"a": 4.047, "b": 14.279, "c": 13.799}, "sites": [["Cs", "4c", 0, 0.0993, 0.25], ["Ni", "4c", 0, 0.8309, 0.25], ["Np", "8f", 0, 0.3646, 0.0582], ["S", "4a", 0, 0, 0], ["S", "4c", 0, 0.4063, 0.25], ["S", "8f", 0, 0.2569, 0.6111]], "relaxed_in": "r²SCAN", "starting_structure": "a calculated one from the Alexandria database"}, "ground_state": {"method": "r²SCAN", "program": "dft", "energy_above_hull_meV_per_atom": 18}, "notes_on_the_results": {"notes": ["By their coarse meshes of k-points, the list's energies can be several meV off.", "Spins are opposed in all of the Ni–Np pairs at 3.37 Å and in none of the Ni–Ni pairs at 4.05 Å. The pairs that S bridges at over 140° are Ni–S–Np at 5.09 Å (180°), all opposed; and Np–S–Np at 5.29 Å (155°) and 5.82 Å (180°), all parallel.", "This is the lowest state found from 18 collinear starts. The list's distances and energies, per Ni or Np atom, are from rougher runs with fewer k-points, on the structure relaxed from parallel spins. Some spins of a parallel start turned over by themselves, so there is no relaxed parallel state to compare with. The list leaves out further states, from +19.2 up.", "It is a half-metal, with its gap in the minority spin. DFT can miss strong correlation in the 5f bands of neptunium, so the real states at the Fermi level may be quite different."]}}